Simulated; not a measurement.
{"formula": "Zr2Cr3Si", "space_group": "Cmcm", "property": "magnetic ground state among collinear orders", "method": {"name": "r²SCAN", "program": "dft", "known_error": "On metals of V to Ni other than oxides and halides in our tests, it told rightly whether a magnet has a net moment or is an antiferromagnet in 82 of 96, made strong magnets' net moments 14% too large on average, and gave moments to 13 of 22 that have no magnetic order. Its competing phases and elements may have used any of our builds. Put on one zero, their energies agreed within 0.13 meV per atom in nine of ten, but about one magnetic run in fifty ended in another state."}, "notes": ["The moments are spins alone, and a site's is that within a sphere whose radius is about 0.4 of its atom's shortest bond.", "A label such as Cr2 counts that element's sites, in the structure's order.", "Moments that are too large can reverse the polarisation's sign, as they do in iron.", "r²SCAN puts the magnetic metals Cr, Fe and Co too low in energy beside many of their compounds, so one that has been made can seem unstable, most of all where that element is among its competing phases.", "In our tests r²SCAN made most magnetic metals' net moments too large, a few by over half. A weak moment can be several times too large, and even a large one may not be real.", "r²SCAN's large moments on Cr made several metals' volumes over 5% too large in our tests."], "caution": "Some of these results are doubtful; see the notes after them.", "values": {"magnetic_order": "ferrimagnetic", "kind_of_order_is_decided_in_this_method": true, "net_moment_μB_per_formula_unit": 2.53, "magnetisation_T": 0.3, "site_moments_μB": {"Zr": -0.23, "Cr2": 2.68, "Cr1": -2.52}, "spin_polarisation_at_fermi_level_percent": -17, "list_of_orders": [{"order": "spins opposed in 2/3 of the Cr–Cr pairs at 2.54 Å, 2/3 at 2.67 Å, 1/3 at 4.46 Å and 1/3 at 4.51 Å", "energy_meV_per_magnetic_atom": -318}, {"order": "spins opposed in 2/3 of the Cr–Cr pairs at 2.54 Å, 2/3 at 2.67 Å, 1/3 at 4.46 Å and 2/3 at 4.51 Å", "energy_meV_per_magnetic_atom": -312}, {"order": "the ground state's order (spins opposed in 2/3 of the Cr–Cr pairs at 2.54 Å, 2/3 at 2.67 Å, 2/3 at 4.46 Å and 2/3 at 4.51 Å)", "energy_meV_per_magnetic_atom": -302}, {"order": "spins opposed in 2/3 of the Cr–Cr pairs at 2.54 Å, 2/3 at 2.67 Å, 2/3 at 4.46 Å and 1/3 at 4.51 Å", "energy_meV_per_magnetic_atom": -293}, {"order": "parallel spins on Cr with Zr opposed", "energy_meV_per_magnetic_atom": 0}]}, "structure": {"cell": {"a": 5.393, "b": 8.705, "c": 8.362}, "sites": [["Zr", "8f", 0, 0.3356, 0.0576], ["Cr", "4c", 0, 0.8272, 0.25], ["Cr", "8g", 0.2475, 0.587, 0.25], ["Si", "4a", 0, 0, 0]], "relaxed_in": "r²SCAN", "starting_structure": "a calculated one from the Alexandria database"}, "ground_state": {"method": "r²SCAN", "program": "dft", "energy_above_hull_meV_per_atom": 208}, "notes_on_the_results": {"notes": ["By their coarse meshes of k-points, the list's energies can be several meV off.", "The polarisation is averaged over about 0.1 eV, and is negative since it favours the minority spin.", "The crystal's relaxation began in space group P6_3/mmc with 12 atoms in the primitive cell, and didn't keep that symmetry.", "Spins are opposed in all of the Cr1–Cr2 pairs at 2.48 Å and in all at 2.64 Å.", "This is the lowest state found from 32 collinear starts. The list's distances and energies, per Cr, are from rougher runs with fewer k-points, on one structure from earlier in the search, far from the final one. With the two compared states relaxed and with the full k-points, this state lies 62 meV per Cr below the state without moments. The order that is lowest in the list ends 4.1 meV per Cr above this one. The list leaves out further states, from −155 up.", "By our own fit to the orders' energies, the couplings compete. So a non-collinear order, which this search leaves out, may be lower."]}}